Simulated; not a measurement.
{"formula": "MgSiP2", "space_group": "Pna2_1", "property": "point defect", "of": {"defect": "Al on Mg's site"}, "method": {"name": "r²SCAN supercell at one k-point, searched from several starting structures in PBEsol, corrected for its size, and set against HSE06's band edges", "program": "VASP 6.6.1, with our DFT code for the band edges and the permittivity, and pydefect 0.10.1 for the correction"}, "notes": ["Charges from +1 to −1 were calculated, in a supercell of 64 atoms whose images lie 12.2 Å apart. There, at one mean-value k-point, away from Γ, VASP relaxed ten defect structures with PBEsol, and then, with r²SCAN, the best at each charge that the defect held. A relaxation stops, often at its first step in the second functional, once it is predicted to gain under 4 meV more in the first or 8 meV in the second, and that gain is counted. One that runs out of steps may have up to 50 meV left. The size correction (after Kumagai and Oba) uses a static permittivity of 9.7 to 10.4 by axis.", "The remaining notes are on the crystal's structure and ground state.", "The gap in r²SCAN is typically 20 to 30% too narrow, by our tests."], "caution": "Some of these results are doubtful; see the notes after them.", "values": {"host_band_gap_eV": 2.54, "stable_charges": [1, 0], "transition_levels": [{"charges": "+1/0", "above_valence_band_eV": 2.27, "below_conduction_band_eV": 0.27}], "formation_energy_with_fermi_level_at_valence_band_top_eV": {"+1": -1.0, "0": 1.27}, "formation_energy_with_fermi_level_in_mid_gap_eV": 0.27, "growth_for_these_energies": {"favours_the_defect": "most", "chemical_potentials_from_elements_at_0_K_eV": {"Al": -1.13, "Mg": -1.37}, "in_equilibrium_with": ["solid SiP from the Materials Project", "solid AlP from the Materials Project"]}, "unpaired_electrons": {"+1": 0, "0": 1}}, "structure": {"cell": {"a": 6.574, "b": 8.04, "c": 6.349}, "sites": [["Mg", "4a", 0.0881, 0.1205, 0], ["Si", "4a", 0.0694, 0.626, 0.0038], ["P", "4a", 0.0524, 0.6072, 0.3593], ["P", "4a", 0.1029, 0.1458, 0.3997]], "relaxed_in": "r²SCAN", "starting_structure": "a calculated one from the Alexandria database"}, "ground_state": {"method": "r²SCAN", "program": "our DFT code", "energy_above_hull_meV_per_atom": 0, "magnetic_order": "none"}, "notes_on_the_results": {"notes": ["Aligned by the mean electrostatic potential, HSE06's valence-band top lies 0.31 eV below r²SCAN's, and its conduction-band bottom 0.10 eV above r²SCAN's, whose gap is 2.13 eV with the supercell's settings. Unless it is said below, a deep level stays put while those edges move, so its depth changes by that edge's shift.", "At a charge of 0 the electron has a wide orbital made of the band's own states, so that electron's energy is counted from the conduction-band bottom, and moves with it from r²SCAN to HSE06.", "At a charge of +1, it has 4 P at 2.40 to 2.46 Å, where Mg had 4 P at 2.53 to 2.56 Å. At a charge of 0, with one unpaired electron and 52% of the atoms' spin on four Si, one Al and two P, it has 4 P at 2.40 to 2.43 Å, where Mg had 4 P at 2.53 to 2.56 Å.", "The following capture's numbers are only for information, and aren't settled, since a carrier has a wide orbital, which so small a cell confines. At a charge of 0 the defect can capture a hole from the valence-band top, which frees 2.27 eV. The atoms then move, by 0.8 amu^½ Å in mass-weighted distance, and give 0.10 eV to phonons, so the emission peaks at 2.17 eV. Of that relaxation, 0.05 eV is the correction for the cell's size, mostly for the ions' polarisation beyond it. The motion and its forces are only those within the cell. They relax too little within the cell for the phonons' energy to be told from noise, but by a classical estimate the band is 0.17 eV wide at half its height at 300 K. As it came, that energy is 38 meV, for a Huang–Rhys factor of 2.6, which is only for information. The two states' parabolas cross 12.1 eV up, which is the classical barrier to capture without light. Any error in HSE06's gap passes into these energies.", "At a charge of −1 the extra electrons spread widely from each of the search's usual starting structures that settled in PBEsol, whose conduction band lies too low. So four distorted starting structures were relaxed again at a k-point where that band lies 0.34 eV higher. None gave a settled structure with those electrons localised in the gap. A DX centre isn't ruled out.", "With the Fermi level at the valence-band top, the formation energy is 3.82 eV at a charge of −1. By these runs that charge is never stable, and in a larger cell the defect may not keep it.", "With the Fermi level less than 1.00 eV above the valence-band top its energy is below zero, so it would form until it had pushed the Fermi level back.", "Only the nearest neighbours are listed, so longer bonds may be left out. HSE06 often makes so wide a gap too narrow, by a few tenths of an eV or, in the widest, by over 2 eV, so levels may lie further from one edge or both than is given, and one just inside the true gap may be missed. The edges' error also passes into the formation energies of charged states, and of those with a shallow or localised carrier.", "Another form of this crystal is 2 meV per atom lower, so this one may be unstable to a distortion that this supercell can't hold."], "on_the_method": {"known_error": "Twenty donors' levels were 0.15 eV from measured ones on average, but the seven deeper than 0.1 eV were 0.4 off and the worst 1.4; formation energies were 0.5 eV off for Schottky and Frenkel pairs, nearly all in halides, and a like calculation of neutral oxygen vacancies was 0.8 eV off."}}, "run_times": {"this_property": ["Our DFT code, r²SCAN single point (16 atoms, 36 k-points): 12 s on 4 vCPUs (AMD EPYC).", "Our DFT code, HSE06 single point with band energies (16 atoms, 36 k-points, bands at 6 k-points): 2.0 min on 16 vCPUs (AMD EPYC).", "Our DFT code, r²SCAN single point with band energies (16 atoms, 64 k-points, bands at 4 k-points): 15 s on 4 vCPUs (AMD EPYC).", "Our DFT code, r²SCAN DFPT Γ-point phonons, permittivity and Born charges with their ground state (16 atoms, 48 k-points, 180-point k-mesh for the density and further k-points of its own for the field's response): 90 s on 16 vCPUs (AMD EPYC).", "pydefect, finite-size charge corrections, 12 runs: 2 to 3 s each on 4 vCPUs (Intel Xeon), summing to 26 s.", "Its runs, timed or not, include those on the perfect crystal, and any on an element, but not those behind its hull of competing phases."]}}